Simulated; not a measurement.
{"property": "adsorption energy", "adsorbate": "ZrCp(NMe2)3", "adsorbate_name": "(cyclopentadienyl)tris(dimethylamido)zirconium", "adsorbate_formula": "C11H23N3Zr", "surface": "bare monoclinic HfO₂(-111)", "series": ["Adsorption of compounds of Zr on bare monoclinic HfO₂(-111), changing the ligands", "Adsorption of ZrCp(NMe2)3 on bare oxides, changing the oxide", "Adsorption of ZrCp(NMe2)3 on monoclinic HfO₂(-111), changing how the surface is ended"], "definition": "The energy of the slab with one adsorbate, less those of the relaxed clean slab and the free adsorbate, so that a negative one means binding. It has no zero-point, thermal or spin–orbit term.", "method": "Plane-wave PAW DFT, with a dipole correction and Gaussian smearing of 0.01 eV, extrapolated to none. r²SCAN+rVV10 relaxed the slabs at a cutoff of 570 eV with the Γ point. rev-vdW-DF2, RPBE-D3, HSE06-D3 and ωB97M-V are self-consistent single points on those structures, at 510 eV (570 for ωB97M-V). D3 is the dftd3 library's, with zero damping for RPBE and Becke–Johnson damping for HSE06. The free adsorbate is in a box, at Γ, relaxed from a conformer that the learned potential OrbMol chose. The DFT code's cutoffs are the middle of a smooth edge, and its single points have its search for lower electronic states. The slab's runs have no spin, and that with the adsorbate was tested for a magnetic state.", "slab": "The slab was cut from the bulk crystal, with 3 trilayers, of which the lowest is held. Its back is bare and relaxed. Its cell has 72 O and 36 Hf, and one adsorbate on one side, which is 0.76 per nm².", "search": "The learned potential PET-MAD with D3 and another learned potential proposed poses from 240 starts and 48 further moves. DFT took a few steps in 14 trials, and went on to relax 2. The search was for the whole molecule, and didn't look for its reactions, whose products may lie much lower. A further search with PET-MAD, from 80 more starts, let the molecule's ligands slip on its metal, and DFT's trials include its best whole poses. Starts were put in contact, so a barrier may lie between the gas and a structure here.", "known_errors": "Against 25 measured energies of small molecules on bare MgO, TiO₂ and ZnO, r²SCAN+rVV10 passed our check. It missed them by 0.12 eV on average (20% of their mean), always binding too strongly, and changes between like cases by 0.08 eV (23%). The other methods' errors in the energies were 9% in rev-vdW-DF2, 17% in RPBE-D3, 24% in HSE06-D3 and 19% in ωB97M-V. None of those adsorbates had Zr, so this case counts as unchecked. In 76 adsorptions of molecules on silicon and, less often, its oxide and nitride, mostly weak ones, the mean differences from our values corrected to CCSD(T) were 8% (0.05 eV) for r²SCAN+rVV10, 10% for rev-vdW-DF2, 12% for ωB97M-V, 15% for RPBE-D3 and 17% for HSE06-D3. In 70 random cases, two searches that were at least as thorough as this one differed by over 0.05 eV in five (by up to 1.2 eV, or about 50%), and in a sixth only one of them found a minimum with the molecule whole. So a lower structure is missed in a few per cent or more. In 25 cases, 1.3 to 2 times the area moved the energy by 0.02 eV on average (1%), and 0.19 at most. In 27 cases on nine crystalline faces, a slab half as thick again moved it by 0.01 eV on average (1%) and 0.08 at most, but on rutile TiO₂(110) the thickness moved it by up to 0.3 eV (12%).", "adsorption_energy_eV": {"r²SCAN+rVV10": -3.16, "rev-vdW-DF2": -2.45, "RPBE-D3": -2.29, "HSE06-D3": -3.3, "ωB97M-V": -3.52}, "agreement": "The 5 functionals agree on the sign. They span 1.23 eV, or 39% of r²SCAN+rVV10's value.", "log10_of_the_desorption_rate_per_s": {"about": "Only an estimate, which takes the binding energy for the barrier. Its prefactor of 1e16 per second is assumed, and could be off by two or three powers of ten. Each 0.1 eV of error in the energy is about another, and r²SCAN+rVV10 mostly binds too strongly, so the true rate is probably higher, and may lie outside the range. A reaction may come first.", "150 °C": {"r²SCAN+rVV10": -22, "range_over_the_functionals": [-26, -11]}, "300 °C": {"r²SCAN+rVV10": -12, "range_over_the_functionals": [-15, -4]}}, "in_r²SCAN+rVV10": {"geometry": {"about": "A bond here is a distance within 0.4 Å of the sum of two covalent radii, or 0.3 Å with H.", "binding": "Its Zr is bonded to 2 O of the surface; 2 of its N are each bonded to 1 Hf of the surface; 1 of its H is bonded to 1 Hf of the surface; 1 of its C is bonded to 1 Hf of the surface.", "bonds_to_the_surface": {"adsorbate Zr (which had bonds to 5 C and 3 N) to surface O (which had bonds to 2 Hf)": {"ang": [2.2], "bond_index_ICOBI": [0.52]}, "adsorbate N (which had bonds to 2 C and 1 Zr) to surface Hf (which had bonds to 6 O)": {"ang": [2.29, 2.37], "bond_index_ICOBI": [0.46, 0.44]}, "adsorbate Zr (which had bonds to 5 C and 3 N) to surface O (which had bonds to 3 Hf)": {"ang": [2.52], "bond_index_ICOBI": [0.28]}, "adsorbate H (which had bonds to 1 C) to surface Hf (which had bonds to 6 O)": {"ang": [2.31], "bond_index_ICOBI": [0.06]}, "adsorbate C (which had bonds to 3 H and 1 N) to surface Hf (which had bonds to 6 O)": {"ang": [2.81], "bond_index_ICOBI": [0.1]}}, "height_of_its_lowest_N_over_the_outermost_O_ang": 1.08, "its_most_changed_bonds_free_and_adsorbed_ang": {"Zr–N": [[2.073, 2.367], [2.061, 2.299], [2.061, 2.126]], "Zr–C": [[2.588, 2.634], [2.561, 2.593], [2.585, 2.614], [2.567, 2.549]], "C–N": [[1.445, 1.478], [1.446, 1.467], [1.446, 1.463], [1.444, 1.459]]}, "largest_move_in_the_slab_but_for_H_ang": {"O": 0.3}, "shortest_distance_to_its_periodic_images_ang": 4.05}, "parts_of_the_energy_eV": {"straining_the_slab": 1.48, "straining_the_adsorbate": 2.84, "between_its_periodic_images_without_the_slab": -0.01, "joining_the_two_in_those_shapes": -7.47}, "rVV10's_term_within_the_whole_eV": -1.24, "bader_charges_e": {"net_on_the_adsorbate's_atoms": 0.08, "at_its_closest_bonds_before_and_after": {"surface O (which had bonds to 2 Hf)": [-1.25, -1.34], "adsorbate N (which had bonds to 2 C and 1 Zr)": [-1.24, -1.25], "adsorbate Zr (which had bonds to 5 C and 3 N)": [2.31, 2.41], "surface O (which had bonds to 3 Hf)": [-1.39, -1.39]}}, "dipole_of_the_free_adsorbate_debye": 0.41, "shift_of_the_vacuum_level_on_adsorption_eV": -0.71, "other_relaxed_structures": [{"binding": "Its Zr is bonded to 1 O of the surface; 3 of its N are each bonded to 1 Hf of the surface. Within the adsorbate 1 Zr–H bond formed.", "closest_bonds": ["adsorbate Zr (which had bonds to 5 C and 3 N) to surface O (which had bonds to 3 Hf), 2.14 Å", "adsorbate N (which had bonds to 2 C and 1 Zr) to surface Hf (which had bonds to 6 O), 2.37 Å"], "energy_from_the_same_zero_eV": -2.91}], "structure": {"about": "In Å, from the slab's nearest atom, with z along the outward normal.", "cell_ang": [[11.87, 0.0, 0.0], [-4.945, 11.033, 0.0], [0.0, 0.0, 33.0]], "adsorbate": ["Zr -1.26 -0.69 1.67", "C 0.20 -1.76 3.58", "C -0.80 -1.01 4.22", "C -0.60 0.35 3.90", "C 0.55 0.43 3.07", "C 1.04 -0.87 2.86", "H 0.32 -2.82 3.67", "H -1.58 -1.42 4.83", "H -1.20 1.18 4.25", "H 0.98 1.33 2.66", "H 1.88 -1.12 2.25", "C -4.26 -1.70 1.61", "N -3.20 -1.12 2.41", "C -3.81 -0.73 3.67", "H -4.90 -2.36 2.21", "H -4.95 -0.93 1.20", "H -3.91 -2.31 0.78", "H -4.07 -1.60 4.28", "H -4.74 -0.17 3.49", "H -3.16 -0.08 4.26", "C 0.32 -3.42 1.01", "N -1.06 -2.95 1.00", "C -1.78 -3.89 1.87", "H 0.71 -3.60 2.02", "H 0.41 -4.43 0.55", "H 1.02 -2.70 0.57", "H -1.59 -4.93 1.55", "H -1.44 -3.82 2.91", "H -2.85 -3.72 1.85", "C -3.33 1.74 1.64", "N -1.93 1.48 1.29", "C -1.16 2.62 1.79", "H -4.00 0.99 1.20", "H -3.65 2.73 1.31", "H -3.48 1.70 2.73", "H -0.12 2.56 1.49", "H -1.58 3.56 1.39", "H -1.22 2.71 2.88"], "nearest_atoms_of_the_slab": ["O 0.00 0.00 0.00", "O -0.85 -4.62 -1.33", "Hf -1.52 1.23 -0.96", "Hf 1.10 -4.02 -1.62", "O -2.58 3.11 -0.75", "Hf -2.00 -2.85 -1.18", "O -0.05 -2.24 -1.54", "O -2.57 -0.71 -0.49", "O -0.12 2.78 -1.01", "O -3.25 -4.43 -0.57", "O -5.50 3.98 -0.14", "O -6.18 -3.44 -0.12", "O -6.43 -0.88 -1.07", "O -4.02 -2.33 -1.97", "Hf -4.49 -0.36 -1.48", "O 3.00 -4.44 -0.71", "Hf -1.36 4.61 -1.33", "O -5.62 1.43 -1.21", "Hf -2.11 -6.24 -1.06", "Hf 1.16 -0.59 -1.60", "O 3.00 -0.67 -0.54", "Hf -4.47 3.12 -1.60", "O 2.34 -2.44 -2.27", "Hf -5.08 -4.26 -1.56", "O 1.51 -5.99 -2.13", "O -3.28 1.18 -2.22", "Hf 4.18 -2.56 -1.04", "Hf 1.77 3.31 -1.57"]}}, "orbital_levels_from_the_vacuum_eV": {"about": "A thin slab's edges differ from a thick crystal's, and may be those of either face. An empty level within 1.2 eV of the vacuum is left out.", "r²SCAN+rVV10": {"clean_slab_over_the_whole_zone": {"highest_filled": -6.84, "lowest_empty": -2.36}, "free_adsorbate": {"highest_filled": -4.51}, "clean_slab_on_the_mesh": {"highest_filled": -6.86, "lowest_empty": -2.3}, "with_the_adsorbate_on_the_mesh": {"highest_filled": -4.83, "lowest_empty": -1.75, "shares_of_those_on_the_adsorbate": [0.96, 0.75]}}, "HSE06": {"clean_slab_over_the_whole_zone": {"highest_filled": -7.52, "lowest_empty": -1.91}, "free_adsorbate": {"highest_filled": -5.11}, "with_the_adsorbate_on_the_mesh": {"highest_filled": -5.34, "lowest_empty": -1.36, "shares_of_those_on_the_adsorbate": [0.97, 0.76]}}}, "runs_below": "They are those on the slab with its adsorbate, and any that ran out of memory. The references' had like inputs, and are left out with their warnings. The first steps were stopped after six on purpose, which the DFT code can call a failure.", "run_times": ["run in the DFT code that needed more memory, 3 runs: 65 to 320 s each on 8 vCPUs (AMD EPYC).", "relaxations with a learned potential, and not DFT (146 atoms): 66 s on one shared H100.", "search for poses with the learned potential PET-MAD-S 1.6.0 and D3, 2 runs (146 atoms): 2,021 to 2,394 s each on 16 vCPUs (AMD EPYC, Intel Xeon).", "r²SCAN+rVV10 first steps from several poses in the DFT code, 4 runs (146 atoms): 406 to 1,328 s each on 8 vCPUs (AMD EPYC, Intel Xeon).", "r²SCAN+rVV10 relaxation, 2 runs (146 atoms): 247 to 340 s each on 8 vCPUs (AMD EPYC).", "r²SCAN+rVV10 single point, 2 runs (146 atoms): 202 to 307 s each on 16 vCPUs (AMD EPYC).", "rev-vdW-DF2 and RPBE single points (146 atoms): 107 s on 8 vCPUs (AMD EPYC).", "HSE06 single point (146 atoms): 34 s on one H200.", "ωB97M-V single point (146 atoms): 49 s on one H200."]}